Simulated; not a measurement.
{"formula": "LaTiSi3", "space_group": "P6_3/mmc", "property": "orbital make-up of the electronic states", "method": {"name": "r²SCAN, with Löwdin's projections of the states", "program": "our DFT code", "known_error": "In our tests on 61 crystals, our DFT code and VASP agreed within 0.05 eV on a centre and 1 point on a share nine times in ten, but another choice of orbitals often changes a share by 10 to 60% of itself, and typically moves a centre by 0.1 eV, or by 0.3 for an early metal's d and 0.7 for a metal's p."}, "notes": ["Our DFT code projects the states on free atoms' orbitals, made orthogonal by Löwdin's method, and our own script averages over energy, so counts and shares are approximate.", "A shell's centre is the mean energy of the middle 80% of its filled states, over all its element's atoms, and its marks are the means around their 10% and 90% points. Its count includes its share of the bonds, so a formally empty shell has one too.", "Energies are from the Fermi level, and states are counted down to −12 eV, or −17 for La 5d, Ti 3d and Si 3p. A shell may have gaps between its marks, so its centre is a mean and needn't be a level. Weight in a distant band can pull a mark far out, and the centre too.", "Densities of states are of both spins, and are converged to about 5%, except beside narrow peaks and in dips. Those at the Fermi level are averaged over about 0.1 eV, so beside a steep edge they take in its tail.", "The rest of the states lies in shells that aren't named, such as most elements' outer s, or in no orbital, as between the atoms. Most metals' empty p shells aren't projected on, so their neighbours' counts and shares take in part of that weight.", "The d shell of La is wide enough to take in part of the neighbours' states, so its weight in the filled states and at the Fermi level can be too high.", "The f shell of La is empty in the free atom, so its count is mixed in from other states, and its weight in the filled states and at the Fermi level depends much on the projection."], "structure": {"cell": {"a": 6.155, "c": 5.888}, "sites": [["La", "2c", "1/3", "2/3", 0.25], ["Ti", "2a", 0, 0, 0], ["Si", "6h", 0.7979, 0.5958, 0.25]], "relaxed_in": "r²SCAN", "starting_structure": "a calculated one from the Alexandria database"}, "values": {"filled_shells": {"La 5d": {"electrons_per_atom": 2.3, "centre_eV": -3.31, "lower_mark_eV": -8.0, "upper_mark_eV": -1.0}, "La 4f": {"electrons_per_atom": 0.2, "centre_eV": -1.66, "lower_mark_eV": -5.2, "upper_mark_eV": -0.4}, "Ti 3d": {"electrons_per_atom": 3.0, "centre_eV": -1.74, "lower_mark_eV": -4.7, "upper_mark_eV": -0.6}, "Si 3p": {"electrons_per_atom": 2.8, "centre_eV": -3.09, "lower_mark_eV": -7.7, "upper_mark_eV": -1.0}}, "states_at_the_fermi_level_per_eV_per_atom": 0.28, "mean_states_per_eV_per_atom_in_ranges_from_the_fermi_level": {"−1.5 to 0 eV": 0.56, "−0.3 to 0 eV": 0.2, "0 to 0.3 eV": 0.39, "0 to 1.5 eV": 0.46}, "shares_at_the_fermi_level_percent": {"Ti 3d": 45, "Si 3p": 28, "La 5d": 12, "La 4f": 6, "the rest": 9}, "states_at_the_fermi_level_per_eV_per_atom_of_its_element": {"La 5d": 0.17, "La 4f": 0.085, "Ti 3d": 0.64, "Si 3p": 0.13}}, "ground_state": {"method": "r²SCAN", "program": "our DFT code", "energy_above_hull_meV_per_atom": 25, "magnetic_order": "none"}, "notes_on_the_results": {"notes": ["Within 1.5 eV of the Fermi level the density of states, per eV and atom and averaged over about 0.1 eV, is highest (1.03) at −0.90 eV. It stays above half of that from −1.53 to −0.63 eV, which reaches beyond those 1.5 eV. Within 1.5 eV of the Fermi level it is lowest (0.16) at −0.30 eV."]}, "run_times": {"this_property": ["Our DFT code, r²SCAN single point with density of states (10 atoms, 294 k-points, 1,859-point k-mesh for the density of states): 12 s on 16 vCPUs (AMD EPYC)."]}}